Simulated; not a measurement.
{"formula": "YPd2Ga3", "space_group": "P6/mmm", "property": "optical response and colour of a metal", "method": {"name": "r²SCAN", "program": "dft", "known_error": "In our tests on 21 metals, its reflectance near 633 nm missed the measured one by 4 percentage points in the median, but by 19 to 28 in copper, TiN and AuAl₂, and in an earlier test by 38 in VN."}, "notes": ["The spectrum is that of independent particles, without local fields or spin–orbit coupling. The free electrons' damping isn't calculated, but taken as 0.1 eV. The transitions between bands are smeared by 0.1 eV, and their lifetimes, which would smooth peaks and dips, are left out.", "A reflectance is a flat surface's at normal incidence, and the colour is that of its mirror reflection in daylight. They and ε are means over polarisations. The film is free-standing and has that mean ε, and the sunlight is AM1.5G. The sphere is far smaller than the wavelength, and a value for a range is a mean over photon energy. The dip is the lowest clear local minimum from 390 to 750 nm, and its place is only rough.", "The lowest plasmon is taken as the first energy at which ε₁ rises through zero with an ε₂ under 2, or under 5 if that zero is sharp. The strongest peak of energy loss can lie far higher. Over 8 eV ε₁ often grazes zero, so the plasmon can be many eV wide, and another zero could have counted. Its energy hasn't been tested against measurement."], "values": {"unscreened_plasma_energy_of_free_electrons_eV": 5.62, "polarisation_of_plasmon_and_onset": "none, as they are those of the mean ε", "lowest_plasmon_eV": 14.17, "interband_onset_eV": null, "reflectance_percent": {"450 nm": 40, "550 nm": 52, "633 nm": 56, "650 nm": 56}, "permittivity_at_633_nm": {"ε1": -3.2, "ε2": 17}, "dip_in_reflectance": {"wavelength_nm": 440, "reflectance_percent": 38}, "interband_ε2": {"0.5 eV": 73, "0.75 eV": 38, "1 eV": 15, "1.25 eV": 9.9, "1.5 eV": 10, "2 eV": 16, "3 eV": 11, "5 eV": 9.4}, "plasmonic_quality_−ε1/ε2_at_633_nm": 0.19, "colour_CIELAB": {"L*": 77, "a*": 0, "b*": 12, "C*": 12}, "sunlight_absorbed_by_an_opaque_piece_percent": 39, "daylight_through_a_10_nm_film_percent": 32, "width_of_hyperbolic_range_eV": 0.0, "absorption_of_a_small_sphere_in_water_um2_per_um3": {"400 to 700 nm": 21, "700 to 1350 nm": 7.5}, "mean_interband_ε2_from_800_to_2500_nm": 25}, "structure": {"cell": {"a": 5.308, "c": 4.245}, "sites": [["Y", "1a", 0, 0, 0], ["Pd", "2c", "1/3", "2/3", 0], ["Ga", "3g", 0.5, 0, 0.5]], "relaxed_in": "r²SCAN", "starting_structure": "a calculated one from the Alexandria database"}, "ground_state": {"method": "r²SCAN", "program": "dft", "energy_above_hull_meV_per_atom": 7, "magnetic_order": "none"}, "notes_on_the_results": {"notes": ["The mean ε₁ first rises through zero at 1.61 eV, but with an ε₂ of 13 that is too damped to count as a plasmon. The lowest zero that is sharp, or has little loss, is the plasmon at 14.17 eV.", "Up to 8 eV, the mean ε₂ of the transitions between bands has local peaks of 18 at 1.8 eV and 11 at 3.4 eV. It is already over 1 at 0.3 eV, the lowest energy that is looked at, so no onset is given. A clear window, in which it stays under 1 just above the plasmon, is looked for only where the plasmon lies under 5 eV.", "At 633 nm, by axis, ε is −5.8 + 14i across c and 1.9 + 22i along c. Depending on the polarisation, it reflects 58% across c and 54% along c, a contrast of 4 points.", "Between 0.5 and 5 eV, a small sphere of it in water absorbs with its most prominent peak at 2.72 eV, where its cross-section for each volume is 28 μm² per μm³ and ε is −1.3 + 9.5i for the polarisation that absorbs most. By 5 eV that cross-section has risen further, to 52. The sphere's plasmon needs ε₁ near −3.5 and a small ε₂.", "From 1.40 eV to 2.09 eV, ε₁ is negative for one polarisation and positive for another, and that is the widest of several such stretches. But to count as hyperbolic it has to be larger in size than ε₂ in both, and no such range is 0.05 eV wide. Within that stretch it comes nearest at 1.53 eV, where ε is −6.8 + 11i across c and 6.8 + 12i along c."]}, "run_times": {"this_property": ["r²SCAN single point with independent-particle optics (6 atoms, 640 k-points, 47 empty bands, k·p interpolation between the k-points): 14 min on 4 vCPUs (AMD EPYC)."]}}